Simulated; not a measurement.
{"case": "Si in place of Ge at the interface of Y₃Ge₅(0001) on Ge(111)", "method": "The results below are calculated by density functional theory, and not measured. Each follows the name of its functional. The learned potential PET-MAD relaxed 243 starting structures. From its lowest and undistorted sites, r²SCAN in our DFT code (PAW, 500 eV, Gaussian smearing of 0.1 eV) relaxed 14 to 0.02 eV/Å on a shifted 3×2 k-mesh, and gave the listed sites' values on 6×4. The slab has a dipole correction. Its two ends are held, at the distance that PET-MAD's relaxation or else the clean cell gave, unless r²SCAN's stress across it was over 0.3 GPa and so reset that. HSE06, also in our DFT code, ran on the whole cell at r²SCAN's structures. Its value is its difference from r²SCAN on 2×1, added to r²SCAN's. Taking that on 2×1 with another shift instead moves the energies and shifts that are given by up to 0.01 eV. For 4 of HSE06's sites our DFT code warned that a state with a gap or unpaired electrons might lie lower, which wasn't pursued. Band edges are the bulk crystal's in the same functional, placed in the cell by the potential at its atoms. A site has spin only where a moment is given. Nothing has spin–orbit coupling.", "check_against_measurements": "This method failed its check against measurements: r²SCAN missed 14 segregation and partition energies at silicides and germanides by 0.46 eV (root mean square), against 0.28 eV for guessing zero, though nearly all of those rest on one study each and about half weren't at equilibrium. Its shifts at the lowest site missed 22 measured changes in the effective barrier, mostly at unknown densities of dopant, by 0.26 eV, against 0.29 eV for guessing no change, and had the right sign for only 11 of the 15 that were 0.1 eV or more. No measurement tested the segregation energy from the semiconductor's interior, which site is lowest, the barriers themselves, or any value in HSE06 or at the lower density.", "numerical_checks": "In 24 cases at contacts, r²SCAN single points in VASP came within 0.08 eV of our DFT code's for one segregation energy each and any shift, and a finer k-mesh moved those by up to 0.04 eV. A longer search found no lower site for that energy but for a form of Se in Si that only a dense sheet can take. A slab thinner by a fifth moved four dopants' energies at one contact by up to 0.07 eV from the semiconductor's interior and 0.13 eV from the metal's.", "limits": "This is one ordered interface at 0 K, with one dopant atom in each cell. It has no steps, dislocations, vacancies, clusters or second phases, which can dominate a real sample, and nothing tests whether so much of the dopant would dissolve.", "interface": "Calculated figures here are r²SCAN's, unless another method is named. Y₃Ge₅ (AlB₂ type with ordered vacancies, space group P-62m, with a = 6.90 and c = 4.17 Å before straining) is laid with its (0001) face on Ge(111), and its [−1 0 1 0] direction along the semiconductor's [1 0 −1]. The semiconductor has r²SCAN's own lattice, and the contact is strained to fit it, by +0.8% both along that direction and across it. This orientation was picked because it fits a small cell, and needn't be the one in which a real film grows. The Ge ends in a plane of 6 Ge. The next plane has 6 Y, and the one over it 10 Ge. The bonds from the semiconductor to the contact, up to 1.2 times the sum of the covalent radii, are 24 Ge–Y of 3.06 to 3.13 Å. The slab has 30 Å of the semiconductor under 14 Å of the contact. The contact's far face is held on the strained crystal's sites, and is bare. Hydrogen closes every bond of the semiconductor's far face. In r²SCAN the Fermi level lies in or close to the conduction band, so carriers bend the bands, by 0.07 eV between a depth of 8 Å and where the barrier is read. The learned potential PET-MAD searched over where each crystal ends and how the two lie, with single atoms of Y and Ge added or removed, and r²SCAN relaxed 10 of its lowest structures. The lowest of those was taken. Short anneals with that potential then found no lower arrangement of the same atoms. The search may have missed a lower structure, and kept only abrupt ones, so any mixing or further reaction of the two crystals is left out. The structure wasn't compared with a measured one.", "definitions": "The segregation energy is that of the cell with Si on the lowest site found at the interface, less that with it on the lowest found in one side's interior, both in place of Ge. It is negative where the dopant prefers the interface, which reaches from about 4.7 Å under the boundary to 4.1 Å over it. The boundary is the height at which Ge, below, meets Y₃Ge₅. The energies in sites count from that lowest site at the interface. Every cell is neutral and has one dopant, so in an interior too the dopants form a sheet. Its carriers can pass to the other side, 1 to 2 nm away, so that reference isn't a bulk crystal's at a set Fermi level. The shift is the doped cell's barrier for electrons less the clean cell's, from the electrostatic potential at the deep atoms of each side, so that it includes any band bending in the first 1 to 2 nm. The barrier for holes changes by as much the other way. A barrier lies between the Fermi level and a band edge of bulk Ge, and is negative where the Fermi level is in that band. Si was also tried in place of Y or as an interstitial, with DFT only where the potential put that near the lowest. Sites that replace different atoms are compared at the chemical potentials that the crystals Ge and Y₃Ge₅ set.", "warnings": ["HSE06 had a coarse k-mesh here, on which other contacts' shifts were up to about 0.1 eV off.", "There is no value at a lower density, so how far the results are from a lone dopant's is untested.", "Some of these results are doubtful; see the notes after them."], "dopant_density_in_1e14_per_cm2": 1.2, "segregation_energy_eV": {"from the interior of Ge": {"r2SCAN": -0.01, "HSE06": -0.01}, "from the interior of Y₃Ge₅": {"r2SCAN": -0.02, "HSE06": -0.01}}, "electron_barrier_shift_eV": {"r2SCAN": 0.0, "HSE06": 0.0}, "lowest_site_at_the_interface": {"relaxed_in": "r2SCAN", "place": "the third atomic layer of Ge", "sort": "in place of Ge", "height_over_the_boundary_A": -4.5, "neighbours": "4 Ge at 2.40 to 2.41 Å", "replaces_atom": 104}, "partition_energy_eV": {"inside Y₃Ge₅ less inside Ge": {"r2SCAN": 0.0, "HSE06": 0.0}}, "barriers_eV": {"r2SCAN": {"clean": {"for electrons": -0.07, "for holes": 0.43}, "doped": {"for electrons": -0.07, "for holes": 0.43}}, "HSE06": {"clean": {"for electrons": 0.11, "for holes": 0.64}, "doped": {"for electrons": 0.11, "for holes": 0.64}}}, "sites": [{"relaxed_in": "r2SCAN", "place": "the interior of Ge", "sort": "in place of Ge", "height_over_the_boundary_A": -15.1, "neighbours": "4 Ge at 2.42 Å", "replaces_atom": 47, "counts_as_the_interface": false, "energy_eV": {"r2SCAN": 0.01, "HSE06": 0.01}}, {"relaxed_in": "r2SCAN", "place": "the sixth atomic layer of Ge", "sort": "in place of Ge", "height_over_the_boundary_A": -8.6, "neighbours": "4 Ge at 2.41 to 2.42 Å", "replaces_atom": 51, "counts_as_the_interface": false, "energy_eV": {"r2SCAN": 0.01}}, {"relaxed_in": "r2SCAN", "place": "the third atomic layer of Ge", "sort": "in place of Ge", "height_over_the_boundary_A": -4.5, "neighbours": "4 Ge at 2.40 to 2.41 Å", "replaces_atom": 104, "counts_as_the_interface": true, "energy_eV": {"r2SCAN": 0.0, "HSE06": 0.0}, "electron_barrier_shift_eV": {"r2SCAN": 0.0, "HSE06": 0.0}}, {"relaxed_in": "r2SCAN", "place": "the second atomic layer of Ge", "sort": "in place of Ge", "height_over_the_boundary_A": -2.0, "neighbours": "4 Ge at 2.40 to 2.47 Å and 1 Y at 3.09 Å", "replaces_atom": 109, "counts_as_the_interface": true, "energy_eV": {"r2SCAN": 0.01, "HSE06": 0.02}, "electron_barrier_shift_eV": {"r2SCAN": 0.02, "HSE06": 0.02}}, {"relaxed_in": "r2SCAN", "place": "the first atomic layer of Ge", "sort": "in place of Ge", "height_over_the_boundary_A": -1.1, "neighbours": "3 Ge at 2.47 to 2.48 Å and 3 Y at 3.07 to 3.13 Å", "replaces_atom": 106, "counts_as_the_interface": true, "energy_eV": {"r2SCAN": 0.16}, "electron_barrier_shift_eV": {"r2SCAN": 0.01}}, {"relaxed_in": "r2SCAN", "place": "the second atomic layer of Y₃Ge₅", "sort": "in place of Ge", "height_over_the_boundary_A": 3.1, "neighbours": "2 Ge at 2.51 to 2.52 Å and 6 Y at 2.98 to 3.36 Å", "replaces_atom": 131, "counts_as_the_interface": true, "energy_eV": {"r2SCAN": 0.18}, "electron_barrier_shift_eV": {"r2SCAN": 0.01}}, {"relaxed_in": "r2SCAN", "place": "the interior of Y₃Ge₅", "sort": "in place of Ge", "height_over_the_boundary_A": 7.2, "neighbours": "3 Ge at 2.49 to 2.53 Å and 6 Y at 3.02 to 3.08 Å", "replaces_atom": 152, "counts_as_the_interface": false, "energy_eV": {"r2SCAN": 0.02, "HSE06": 0.01}}], "change_in_an_electrons_potential_energy": {"about": "In r²SCAN, with the dopant on that lowest site: the median over the other atoms in slices of 4 Å, against the deep atoms of Ge.", "height_over_the_boundary_A": [-30, -25, -21, -18, -15, -10, -6, -2, 2, 6, 11, 15], "eV": [0.0, 0.0, 0.0, 0.0, 0.0, 0.0, 0.0, 0.0, 0.0, 0.0, 0.0, 0.0]}, "structures": {"about": "Cartesian positions in Å, both relaxed in r²SCAN. The doped one has the lowest site at the interface, and began from PET-MAD's relaxed structure. Atoms count from 1.", "cell": [[0.0, 6.9508, 0.0], [-12.0391, 0.0, 0.0], [0.0, 0.0, 61.5043]], "boundary_z": 39.49, "held_atoms": [1, 2, 7, 8, 13, 14, 19, 20, 25, 26, 31, 32, 37, 38, 39, 40, 41, 42, 162, 163, 164, 165, 166, 167, 168, 169, 183, 184, 185, 186, 187, 188, 189, 190], "clean": ["Ge -2.019 3.487 8.042", "Ge -0.012 4.645 8.822", "Ge -0.011 4.647 11.269", "Ge -10.044 5.804 12.087", "Ge -10.043 5.805 14.542", "Ge -8.036 0.012 15.361", "Ge -4.025 0.011 8.042", "Ge -2.019 1.170 8.822", "Ge -2.018 1.171 11.269", "Ge -0.011 2.329 12.088", "Ge -0.011 2.330 14.542", "Ge -10.043 3.487 15.361", "Ge -10.045 3.486 8.041", "Ge -8.038 4.645 8.821", "Ge -8.037 4.647 11.268", "Ge -6.031 5.804 12.087", "Ge -6.030 5.805 14.542", "Ge -4.023 0.012 15.361", "Ge -0.012 0.011 8.042", "Ge -10.045 1.170 8.822", "Ge -10.044 1.171 11.269", "Ge -8.037 2.329 12.087", "Ge -8.037 2.330 14.542", "Ge -6.030 3.487 15.361", "Ge -6.032 3.486 8.041", "Ge -4.025 4.645 8.822", "Ge -4.024 4.647 11.269", "Ge -2.018 5.804 12.087", "Ge -2.017 5.805 14.542", "Ge -0.010 0.012 15.361", "Ge -8.038 0.011 8.042", "Ge -6.032 1.170 8.822", "Ge -6.031 1.171 11.269", "Ge -4.024 2.329 12.087", "Ge -4.024 2.330 14.542", "Ge -2.017 3.487 15.361", "H -2.018 3.486 6.501", "H -4.025 0.011 6.501", "H -10.046 3.486 6.500", "H -0.013 0.011 6.501", "H -6.032 3.487 6.500", "H -8.039 0.012 6.500", "Ge -8.036 0.013 17.817", "Ge -6.029 1.171 18.636", "Ge -6.028 1.172 21.093", "Ge -4.022 2.329 21.912", "Ge -4.021 2.330 24.369", "Ge -2.014 3.488 25.188", "Ge -2.014 3.489 27.646", "Ge -0.007 4.646 28.465", "Ge -0.006 4.646 30.922", "Ge -10.038 5.805 31.739", "Ge -10.042 3.489 17.817", "Ge -8.036 4.646 18.636", "Ge -8.035 4.647 21.093", "Ge -6.028 5.805 21.912", "Ge -6.027 5.806 24.369", "Ge -4.021 0.013 25.188", "Ge -4.020 0.013 27.646", "Ge -2.013 1.171 28.465", "Ge -2.012 1.171 30.922", "Ge -0.006 2.329 31.743", "Ge -4.023 0.013 17.817", "Ge -2.016 1.171 18.636", "Ge -2.015 1.172 21.093", "Ge -0.009 2.329 21.912", "Ge -0.008 2.330 24.369", "Ge -10.040 3.488 25.188", "Ge -10.039 3.489 27.646", "Ge -8.032 4.646 28.465", "Ge -8.031 4.646 30.922", "Ge -6.026 5.805 31.743", "Ge -6.029 3.489 17.817", "Ge -4.023 4.646 18.636", "Ge -4.022 4.647 21.093", "Ge -2.015 5.805 21.912", "Ge -2.014 5.806 24.369", "Ge -0.007 0.012 25.189", "Ge -0.006 0.013 27.646", "Ge -10.039 1.171 28.466", "Ge -10.038 1.173 30.923", "Ge -8.031 2.329 31.743", "Ge -0.010 0.013 17.817", "Ge -10.042 1.171 18.636", "Ge -10.041 1.172 21.093", "Ge -8.035 2.329 21.912", "Ge -8.034 2.330 24.369", "Ge -6.027 3.488 25.188", "Ge -6.026 3.489 27.646", "Ge -4.020 4.647 28.466", "Ge -4.019 4.648 30.923", "Ge -2.011 5.805 31.743", "Ge -2.016 3.489 17.817", "Ge -0.009 4.646 18.636", "Ge -0.009 4.647 21.093", "Ge -10.041 5.805 21.912", "Ge -10.040 5.806 24.369", "Ge -8.034 0.012 25.188", "Ge -8.033 0.013 27.646", "Ge -6.027 1.171 28.465", "Ge -6.026 1.171 30.922", "Ge -4.019 2.329 31.739", "Ge -10.037 5.803 34.195", "Ge -8.034 0.009 35.009", "Ge -8.034 0.021 37.454", "Ge -6.016 1.178 38.445", "Ge -0.005 2.328 34.203", "Ge -10.037 3.488 35.007", "Ge -10.036 3.494 37.451", "Ge -8.037 4.654 38.445", "Ge -6.025 5.803 34.203", "Ge -4.018 0.012 35.007", "Ge -4.017 0.019 37.451", "Ge -2.018 1.178 38.445", "Ge -8.030 2.328 34.203", "Ge -6.021 3.484 35.009", "Ge -6.019 3.496 37.454", "Ge -4.017 4.651 38.461", "Ge -2.011 5.803 34.203", "Ge -0.001 0.009 35.009", "Ge 0.001 0.021 37.454", "Ge -10.036 1.176 38.461", "Ge -4.018 2.328 34.195", "Ge -2.015 3.484 35.009", "Ge -2.014 3.496 37.454", "Ge -12.035 4.654 38.445", "Y -0.079 0.031 40.524", "Y -10.035 3.431 40.527", "Ge -5.621 1.409 42.595", "Ge -2.410 1.409 42.595", "Ge -10.035 0.550 42.582", "Ge -12.002 2.297 42.483", "Ge -8.068 2.297 42.483", "Y -7.878 0.076 44.629", "Y -0.152 0.076 44.629", "Y -10.034 3.343 44.628", "Y -1.933 3.506 40.523", "Y -6.098 3.506 40.523", "Y -4.016 6.907 40.527", "Ge -11.640 4.885 42.595", "Ge -8.430 4.885 42.595", "Ge -4.015 4.024 42.582", "Ge -5.982 5.772 42.483", "Ge -2.049 5.772 42.483", "Y -1.859 3.551 44.629", "Y -6.171 3.551 44.629", "Y -4.015 6.819 44.628", "Y -7.953 0.031 40.524", "Ge -5.645 1.412 46.711", "Ge -2.384 1.412 46.710", "Ge -10.034 0.480 46.712", "Ge -11.990 2.281 46.697", "Ge -8.077 2.281 46.696", "Y -7.895 0.074 48.783", "Y -0.132 0.074 48.783", "Y -10.033 3.360 48.779", "Ge -5.605 1.419 50.866", "Ge -2.421 1.419 50.866", "Ge -10.033 0.635 50.870", "Ge -12.027 2.309 50.878", "Ge -8.039 2.309 50.878", "Y -7.884 0.087 52.929", "Y -0.142 0.087 52.929", "Y -10.032 3.316 52.929", "Ge -5.566 1.425 55.004", "Ge -2.459 1.425 55.004", "Ge -10.032 0.640 55.004", "Ge 0.000 2.321 55.004", "Ge -8.026 2.321 55.004", "Ge -11.664 4.888 46.710", "Ge -8.403 4.888 46.710", "Ge -4.014 3.955 46.712", "Ge -5.971 5.756 46.697", "Ge -2.058 5.756 46.697", "Y -1.876 3.549 48.783", "Y -6.152 3.549 48.783", "Y -4.014 6.836 48.779", "Ge -11.625 4.894 50.866", "Ge -8.441 4.894 50.866", "Ge -4.013 4.111 50.870", "Ge -6.007 5.784 50.878", "Ge -2.019 5.784 50.878", "Y -1.864 3.562 52.929", "Y -6.161 3.562 52.929", "Y -4.013 6.791 52.929", "Ge -11.586 4.900 55.004", "Ge -8.479 4.900 55.004", "Ge -4.013 4.115 55.004", "Ge -6.019 5.797 55.004", "Ge -2.006 5.797 55.004"], "doped": ["Ge -2.019 3.487 8.037", "Ge -0.012 4.645 8.817", "Ge -0.011 4.647 11.264", "Ge -10.044 5.805 12.083", "Ge -10.043 5.806 14.538", "Ge -8.036 0.012 15.358", "Ge -4.025 0.011 8.037", "Ge -2.019 1.170 8.817", "Ge -2.018 1.172 11.264", "Ge -0.011 2.329 12.083", "Ge -0.011 2.330 14.538", "Ge -10.043 3.488 15.358", "Ge -10.045 3.486 8.036", "Ge -8.038 4.645 8.816", "Ge -8.038 4.647 11.264", "Ge -6.031 5.805 12.083", "Ge -6.030 5.806 14.538", "Ge -4.024 0.012 15.357", "Ge -0.012 0.011 8.037", "Ge -10.045 1.170 8.817", "Ge -10.044 1.172 11.264", "Ge -8.037 2.329 12.083", "Ge -8.037 2.330 14.538", "Ge -6.030 3.488 15.358", "Ge -6.032 3.486 8.036", "Ge -4.025 4.645 8.817", "Ge -4.024 4.647 11.264", "Ge -2.018 5.805 12.083", "Ge -2.017 5.806 14.538", "Ge -0.010 0.012 15.358", "Ge -8.038 0.011 8.036", "Ge -6.032 1.170 8.816", "Ge -6.031 1.172 11.264", "Ge -4.025 2.329 12.083", "Ge -4.024 2.330 14.538", "Ge -2.017 3.488 15.358", "H -2.018 3.486 6.496", "H -4.025 0.011 6.496", "H -10.046 3.486 6.495", "H -0.013 0.011 6.496", "H -6.032 3.487 6.495", "H -8.039 0.012 6.495", "Ge -8.036 0.014 17.815", "Ge -6.029 1.171 18.634", "Ge -6.028 1.172 21.092", "Ge -4.021 2.330 21.912", "Ge -4.020 2.331 24.370", "Ge -2.014 3.490 25.192", "Ge -2.014 3.492 27.651", "Ge -0.005 4.649 28.470", "Ge -0.002 4.650 30.930", "Ge -10.032 5.808 31.748", "Ge -10.042 3.489 17.814", "Ge -8.036 4.646 18.634", "Ge -8.035 4.648 21.092", "Ge -6.028 5.805 21.912", "Ge -6.027 5.806 24.369", "Ge -4.021 0.013 25.189", "Ge -4.020 0.015 27.646", "Ge -2.013 1.172 28.466", "Ge -2.012 1.174 30.923", "Ge -0.004 2.330 31.744", "Ge -4.023 0.013 17.814", "Ge -2.016 1.171 18.634", "Ge -2.015 1.172 21.092", "Ge -0.009 2.330 21.912", "Ge -0.008 2.331 24.370", "Ge -10.040 3.489 25.189", "Ge -10.039 3.489 27.647", "Ge -8.032 4.644 28.470", "Ge -8.031 4.643 30.930", "Ge -6.031 5.808 31.753", "Ge -6.029 3.489 17.815", "Ge -4.022 4.646 18.634", "Ge -4.022 4.648 21.092", "Ge -2.015 5.805 21.912", "Ge -2.014 5.807 24.369", "Ge -0.007 0.013 25.189", "Ge -0.006 0.015 27.647", "Ge -10.038 1.172 28.467", "Ge -10.037 1.172 30.924", "Ge -8.031 2.323 31.753", "Ge -0.010 0.013 17.815", "Ge -10.042 1.171 18.634", "Ge -10.041 1.173 21.092", "Ge -8.035 2.330 21.912", "Ge -8.034 2.330 24.370", "Ge -6.027 3.489 25.189", "Ge -6.026 3.489 27.647", "Ge -4.022 4.649 28.471", "Ge -4.022 4.651 30.930", "Ge -2.011 5.807 31.744", "Ge -2.016 3.489 17.814", "Ge -0.009 4.646 18.634", "Ge -0.009 4.648 21.092", "Ge -10.041 5.805 21.911", "Ge -10.040 5.806 24.369", "Ge -8.034 0.012 25.190", "Ge -8.033 0.011 27.648", "Ge -6.027 1.171 28.466", "Ge -6.027 1.171 30.923", "Ge -4.020 2.330 31.739", "Ge -10.000 5.820 34.210", "Si -8.034 0.010 35.016", "Ge -8.034 0.020 37.417", "Ge -6.022 1.175 38.431", "Ge 0.000 2.334 34.203", "Ge -10.025 3.489 35.005", "Ge -10.037 3.493 37.447", "Ge -8.037 4.661 38.430", "Ge -6.063 5.821 34.216", "Ge -4.030 0.014 35.005", "Ge -4.016 0.020 37.447", "Ge -2.017 1.179 38.441", "Ge -8.031 2.288 34.218", "Ge -6.032 3.486 35.006", "Ge -6.018 3.495 37.449", "Ge -4.017 4.651 38.456", "Ge -2.011 5.809 34.203", "Ge 0.010 0.010 35.006", "Ge 0.002 0.022 37.451", "Ge -10.028 1.172 38.450", "Ge -4.023 2.334 34.196", "Ge -2.015 3.487 35.005", "Ge -2.014 3.497 37.450", "Ge -12.035 4.655 38.440", "Y -0.077 0.029 40.517", "Y -10.035 3.435 40.519", "Ge -5.622 1.412 42.583", "Ge -2.408 1.408 42.587", "Ge -10.033 0.544 42.577", "Ge -12.000 2.296 42.474", "Ge -8.070 2.295 42.474", "Y -7.878 0.077 44.624", "Y -0.153 0.077 44.624", "Y -10.034 3.342 44.623", "Y -1.936 3.506 40.516", "Y -6.102 3.509 40.513", "Y -4.018 6.907 40.519", "Ge -11.644 4.883 42.592", "Ge -8.430 4.887 42.588", "Ge -4.019 4.021 42.573", "Ge -5.984 5.773 42.474", "Ge -2.051 5.771 42.475", "Y -1.859 3.553 44.621", "Y -6.174 3.553 44.622", "Y -4.017 6.819 44.620", "Y -7.956 0.032 40.509", "Ge -5.643 1.414 46.702", "Ge -2.386 1.414 46.702", "Ge -10.034 0.481 46.708", "Ge -11.992 2.282 46.694", "Ge -8.077 2.281 46.694", "Y -7.897 0.073 48.780", "Y -0.132 0.074 48.780", "Y -10.034 3.361 48.776", "Ge -5.605 1.419 50.864", "Ge -2.422 1.419 50.864", "Ge -10.033 0.636 50.869", "Ge -12.027 2.309 50.876", "Ge -8.039 2.309 50.876", "Y -7.884 0.087 52.930", "Y -0.142 0.087 52.930", "Y -10.032 3.316 52.930", "Ge -5.566 1.425 55.004", "Ge -2.459 1.425 55.004", "Ge -10.032 0.640 55.004", "Ge 0.000 2.321 55.004", "Ge -8.026 2.321 55.004", "Ge -11.664 4.888 46.706", "Ge -8.405 4.889 46.705", "Ge -4.015 3.956 46.705", "Ge -5.971 5.757 46.694", "Ge -2.059 5.757 46.692", "Y -1.877 3.549 48.779", "Y -6.151 3.549 48.779", "Y -4.014 6.837 48.775", "Ge -11.625 4.894 50.865", "Ge -8.441 4.894 50.865", "Ge -4.013 4.110 50.868", "Ge -6.007 5.784 50.876", "Ge -2.020 5.784 50.876", "Y -1.864 3.562 52.930", "Y -6.161 3.562 52.930", "Y -4.013 6.791 52.930", "Ge -11.586 4.900 55.004", "Ge -8.479 4.900 55.004", "Ge -4.013 4.115 55.004", "Ge -6.019 5.797 55.004", "Ge -2.006 5.797 55.004"]}, "notes_on_the_results": {"warnings": ["In r²SCAN the Fermi level of the clean and doped cells lies at or past a band edge of Ge. Carriers then limit the shift, which depends on the method's gap and the slab's thickness.", "3 of the relaxed structures had rearranged the cell in a way that also lowers the clean one, and were set aside. So the clean structure isn't the lowest of its composition."]}, "run_times": ["r²SCAN relaxation in our DFT code, 18 runs (190 atoms): 519 to 1,299 s each on 16 vCPUs (AMD EPYC).", "search of the dopant's sites with the learned potential PET-MAD (190 atoms): 579 s on 16 vCPUs (Intel Xeon).", "r²SCAN single point in our DFT code, 12 runs (2 to 190 atoms): 5 to 135 s each on 16 vCPUs (AMD EPYC).", "r²SCAN single point in our DFT code, 11 runs (190 atoms): 329 to 1,747 s each on 32 vCPUs (AMD EPYC, Intel Xeon).", "HSE06 single point in our DFT code, 10 runs (190 atoms): 193 to 277 s each on 32 vCPUs (AMD EPYC).", "r²SCAN band edges of a bulk crystal in our DFT code, 2 runs (2 atoms): 6 to 7 s each on 16 vCPUs (AMD EPYC).", "HSE06 band edges of a bulk crystal in our DFT code (2 atoms): 9 s on 16 vCPUs (AMD EPYC)."]}